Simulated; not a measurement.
{"title": "On α-AlF₃(01-12) with one added AlF₃ unit, one Al atom takes 3 HCOO in exchange for the surface's halide", "sort": "ligand exchange", "process": "A model of a step in thermal atomic layer etching. Materials and reagents are varied systematically, so this pair needn't be a known or workable etch.", "surface": "α-AlF₃(01-12) with one added AlF₃ unit. The reacting atom is the added Al. It starts with 5 F as neighbours, of which 1 F is terminal.", "notation": "Each energy is that of its equation's right side less the left, so it's negative where energy is released. What isn't in square brackets is a gas.", "series": [{"series": "On fluorides and fluorinated surfaces, a metal atom takes 3 HCOO in exchange for the surface's halide", "what_changes": "the surface", "here": "α-AlF₃(01-12) with one added AlF₃ unit"}, {"series": "On surfaces of AlF₃, a metal atom takes 3 HCOO in exchange for the surface's halide", "what_changes": "the face or the site", "here": "α-AlF₃(01-12) with one added AlF₃ unit"}, {"series": "On α-AlF₃(01-12) with one added AlF₃ unit, one Al atom takes 3 of an anionic ligand in exchange for the surface's halide", "what_changes": "the ligand", "here": "HCOO"}, {"series": "On α-AlF₃(01-12) with one added AlF₃ unit, one Al atom takes one HCOO after another", "what_changes": "their number", "here": 3}, {"series": "On fluorides and fluorinated surfaces, a metal atom takes as many HCOO as its valence", "what_changes": "the surface", "here": "α-AlF₃(01-12) with one added AlF₃ unit"}], "method": {"slab": "The slab was cut from the crystal, at r²SCAN+rVV10's lattice, as a stoichiometric and nonpolar one whose ending the learned potential PET-MAD chose. Both its sides were relaxed in r²SCAN+rVV10 before its lowest atoms were held. One formula unit was then put on top, in the lowest place that the potential found, as a model of a rough surface. For this record DFT relaxed all but the 56 held atoms of the slab's 196 (Al₄₉F₁₄₇), in a periodic cell of 13.87 by 13.87 Å at 88° (1.92 nm²) that is 32.5 Å high.", "dft": "Plane-wave PAW DFT in our DFT code, with a cutoff of 570 eV (around which the plane waves fade out), the Γ point alone, Gaussian smearing of 0.02 eV and a dipole correction. Each gas is one molecule in a box, at the same cutoff. Structures were converged on r²SCAN+rVV10's own forces, to 0.03 eV/Å unless a doubt says otherwise, by our optimiser, in which a learned potential only chooses the next point. Each energy is then a single point with a search for lower electronic states, magnetic ones included. The values in HSE06-D3(BJ), rev-vdW-DF2, RPBE and ωB97M-V are such single points on r²SCAN+rVV10's structures, and not those methods' own minima or saddles. RPBE has no dispersion term, so can put a state that dispersion binds, as it does a large adsorbed molecule, far too high.", "search": "Each changed surface was searched with the potential PET-MAD-S 1.6, learned from r²SCAN without spin, with D3(BJ) added, in 432 to 480 relaxations from random starts, short hot dynamics, ligands placed anew and hops of anions. Only forms in which every ligand is whole and bonded to the reacting atom, and no other metal atom has moved by over 1.6 Å, were counted. Those counts include a deeper search, from new starts and with more moves of anions, for the surface with 2 HCOO on its Al atom and 2 F fewer, the surface with 3 HCOO on its Al atom and 3 F fewer and the surface without its Al atom and 3 F. The vacancy was also searched without the limit on moves, which gained 0.1 eV at most. More starts were then made from these states' forms and their relatives' (with other ligands, or more or fewer, on this slab or a like one), and most were first relaxed and ranked with a second learned potential. Such a start led DFT to the given form of [the surface with 3 HCOO on its Al atom and 3 F fewer]. This record's counts and times leave out that ranking, and the starts that weren't kept. Molecules' shapes and spins were searched with the learned potential OrbMol-v2. DFT relaxed the lowest one or few of each, and its own lowest is given. A lower form may exist.", "crystal": "The bulk crystal is AlF₃ in the space group R-3c, relaxed in r²SCAN+rVV10, with a 5×5×5 mesh of k-points."}, "known_errors": ["This sort missed our check against the temperatures at which chlorosilanes and TiCl₄ begin to etch fluoride powders, which tests only an order. Over 17 cases, the energy of an atom's whole removal from one flat face in r²SCAN+rVV10 put 28 of 38 like pairs (74%) in the measured order, where the mark was 75% and chance gives 50%. Those cases rest on seven slabs, and no other ligand or sort of surface was tested.", "A search with twice the effort and another seed led DFT to a form of one of the changed surfaces over 0.1 eV lower in 11 of 46 repeated cases (by up to 1.33 eV). Those repeats were made without any deeper search. On halides, slabs with 1.5 to 2.1 times the atoms changed 12 cases' energies by 0.076 eV on average (2.1% of their mean size), and by at most 0.22. VASP, on the same structures and where it found the same total moments, changed 26 cases' energies by 0.035 eV on average (1.3% of their mean size), and by at most 0.18. A finer k-mesh changed 24 cases' energies by 0.007 eV on average (0.2% of their mean size), and by at most 0.08.", "With two or more ligands on the atom, one search alone can miss a far lower form. ", "Molecules and crystals passed our check of the changes between like cases, against measured or tabulated enthalpies, which include the vibrations that these energies lack. r²SCAN+rVV10's mean errors, with their shares of the enthalpies' mean size, were 0.17 eV (5%) for 19 sublimations of halides, 0.10 eV (9%) for 13 gaseous dimers and adducts, 0.31 eV (33%) for 9 gas reactions that each exchange two to four F for Cl (half of it from InF₃ alone) and 0.33 eV (35%) for 4 reactions that form gaseous acetylacetonates. In the first two groups its values mostly lie above the enthalpies. On r²SCAN+rVV10's structures the four shares were 4, 8, 50 and 52% in HSE06-D3(BJ); 11, 10, 39 and 46% in rev-vdW-DF2; 43, 42, 41 and 53% in RPBE; 4, 5, 35 and 24% in ωB97M-V.", "Energies are electronic ones, extrapolated to no smearing, with no zero-point, thermal or entropy terms and no spin–orbit coupling. They hold for this slab and coverage, and the slab's size wasn't varied for this case.", "These are differences between minima. No barrier was calculated, nor any decomposition of the ligands, and each gas is the one written molecule, though some would condense or form larger ones."], "values": [{"quantity": "energy to take up the last ligand from its acid", "definition": "[the surface with 2 HCOO on its Al atom and 2 F fewer] + HCOOH → [the surface with 3 HCOO on its Al atom and 3 F fewer] + HF", "eV": {"r²SCAN+rVV10": -0.45, "HSE06-D3(BJ)": -0.39, "rev-vdW-DF2": -0.36, "RPBE": 0.18, "ωB97M-V": -0.51}, "agreement": "The 4 methods with dispersion agree on the sign, and span 0.15 eV, or 33% of r²SCAN+rVV10's value. RPBE, without dispersion, has the opposite sign to r²SCAN+rVV10."}, {"quantity": "energy for the atom to leave with its ligands", "definition": "[the surface with 3 HCOO on its Al atom and 3 F fewer] → [the surface without its Al atom and 3 F] + Al(HCOO)₃", "eV": {"r²SCAN+rVV10": 4.85, "HSE06-D3(BJ)": 4.5, "rev-vdW-DF2": 4.22, "RPBE": 2.29, "ωB97M-V": 4.81}, "agreement": "The 4 methods with dispersion agree on the sign, and span 0.63 eV, or 13% of r²SCAN+rVV10's value. RPBE, without dispersion, has the same sign as r²SCAN+rVV10."}, {"quantity": "energy for the atom to leave as its plain halide", "definition": "[the starting surface] → [the surface without its Al atom and 3 F] + AlF₃", "eV": {"r²SCAN+rVV10": 3.51, "HSE06-D3(BJ)": 3.19, "rev-vdW-DF2": 2.85, "RPBE": 1.82, "ωB97M-V": 3.32}, "agreement": "The 4 methods with dispersion agree on the sign, and span 0.66 eV, or 19% of r²SCAN+rVV10's value. RPBE, without dispersion, has the same sign as r²SCAN+rVV10."}, {"quantity": "energy of the whole removal from this site", "definition": "[the starting surface] + 3 HCOOH → [the surface without its Al atom and 3 F] + Al(HCOO)₃ + 3 HF", "eV": {"r²SCAN+rVV10": 3.3, "HSE06-D3(BJ)": 3.04, "rev-vdW-DF2": 2.87, "RPBE": 2.19, "ωB97M-V": 3.13}, "agreement": "The 4 methods with dispersion agree on the sign, and span 0.43 eV, or 13% of r²SCAN+rVV10's value. RPBE, without dispersion, has the same sign as r²SCAN+rVV10."}, {"quantity": "energy of the whole removal from the bulk crystal", "definition": "[one Al atom's share of the bulk crystal] + 3 HCOOH → Al(HCOO)₃ + 3 HF", "eV": {"r²SCAN+rVV10": 3.22, "HSE06-D3(BJ)": 2.98, "rev-vdW-DF2": 2.85, "RPBE": 2.19, "ωB97M-V": 3.07}, "agreement": "The 4 methods with dispersion agree on the sign, and span 0.37 eV, or 11% of r²SCAN+rVV10's value. RPBE, without dispersion, has the same sign as r²SCAN+rVV10."}], "notes": ["With 2 HCOO, the Al atom has moved 3.7 Å from its site.", "With 3 HCOO, the Al atom has moved 3.7 Å from its site."], "states": {"about": "All of these are r²SCAN+rVV10's, unless a key names another method. An atom's number is its place in the cell, and a bonded neighbour is any atom within about 1.3 times the sum of the covalent radii. A slab's gap and edges are those of the whole thin slab at its k-points, surface states and underside included, so they aren't the material's own. Where a molecule has no bound empty level, its LUMO is a state of its box. The dipole is the whole cell's, and is positive where its positive end is on top. Numbers differ from state to state. Positions are those of the reacting atom, its ligands and their bonded neighbours, or of the atoms around a vacancy, with the vacuum along +z.", "each": [{"state": "the starting surface", "formula": "Al₄₉F₁₄₇", "bonded_neighbours_Å": {"Al193": "F195 1.63, F181 1.83, F196 1.84, F194 1.84, F183 1.85"}, "bonds_that_tie_it_to_the_surface_Å": {"Al193": [1.83, 1.84, 1.84, 1.85]}, "bader_charges_e": {"Al193": 2.64}, "gap_eV": {"r²SCAN+rVV10": 6.67, "HSE06-D3(BJ)": 8.11}, "band_edges_from_the_vacuum_eV": {"r²SCAN+rVV10": {"highest_filled": -9.94, "lowest_empty": -3.27}, "HSE06-D3(BJ)": {"highest_filled": -11.13, "lowest_empty": -3.02}}, "dipole_e_Å": 0.18, "positions_Å": "F181 3.50 0.83 16.38; F183 1.04 3.36 16.57; Al193 2.30 2.06 16.99; F194 1.07 0.82 16.41; F195 2.34 2.02 18.61; F196 3.59 3.25 16.41"}, {"state": "the surface with 2 HCOO on its Al atom and 2 F fewer", "formula": "Al₄₉C₂H₂O₄F₁₄₅", "other_starts_relaxed_by_dft_lie_higher_by_eV": [0.2, 0.57], "bonded_neighbours_Å": {"Al191": "F193 1.64, F192 1.82, F182 1.86, O197 1.81, O201 1.86"}, "bonds_that_tie_it_to_the_surface_Å": {"Al191": [1.82, 1.86]}, "ligands'_bonds_to_metal_atoms_Å": ["HCOO: O195–Al42 1.83, O197–Al191 1.81", "HCOO: O199–Al35 1.82, O201–Al191 1.86"], "rise_from_its_starting_place_Å": 0.57, "bader_charges_e": {"Al191": 2.63, "O195": -1.35, "O197": -1.38, "O199": -1.38, "O201": -1.35, "sum over the ligands": -1.7}, "gap_eV": {"r²SCAN+rVV10": 6.23, "HSE06-D3(BJ)": 7.68}, "dipole_e_Å": 0.79}, {"state": "the surface with 3 HCOO on its Al atom and 3 F fewer", "formula": "Al₄₉C₃H₃O₆F₁₄₄", "other_starts_relaxed_by_dft_lie_higher_by_eV": [0.77, 0.81, 0.81, 0.86], "bonded_neighbours_Å": {"Al192": "F183 1.65, F193 1.77, O196 1.78, O200 1.84, O204 2.16"}, "bonds_that_tie_it_to_the_surface_Å": {"Al192": [1.77]}, "ligands'_bonds_to_metal_atoms_Å": ["HCOO: O194–Al42 1.85, O196–Al192 1.78", "HCOO: O198–Al35 1.84, O200–Al192 1.84", "HCOO: O202–Al29 1.91, O204–Al48 1.92, O204–Al192 2.16"], "rise_from_its_starting_place_Å": 0.58, "bader_charges_e": {"Al192": 2.63, "O194": -1.34, "O196": -1.4, "O198": -1.37, "O200": -1.36, "O202": -1.31, "O204": -1.39, "sum over the ligands": -2.54}, "gap_eV": {"r²SCAN+rVV10": 5.74, "HSE06-D3(BJ)": 7.44}, "band_edges_from_the_vacuum_eV": {"r²SCAN+rVV10": {"highest_filled": -8.91, "lowest_empty": -3.17}, "HSE06-D3(BJ)": {"highest_filled": -10.07, "lowest_empty": -2.63}}, "dipole_e_Å": 1.34, "positions_Å": "Al29 -3.14 -3.07 14.68; Al35 3.89 0.41 14.81; Al42 3.76 -3.08 14.72; Al48 0.25 -3.07 14.64; F183 0.20 -1.30 18.82; Al192 1.26 -1.42 17.57; F193 0.88 -0.18 16.36; O194 4.06 -3.42 16.51; C195 3.32 -3.50 17.51; O196 2.20 -2.92 17.65; H197 3.66 -4.14 18.33; O198 3.70 0.88 16.58; C199 3.44 0.53 17.75; O200 2.69 -0.41 18.11; H201 3.91 1.11 18.56; O202 -2.36 -3.19 16.42; C203 -1.35 -2.80 17.01; O204 -0.19 -2.56 16.44; H205 -1.37 -2.62 18.08"}, {"state": "HCOOH", "formula": "CH₂O₂", "bonded_neighbours_Å": {"H1": "O2 0.97"}, "bader_charges_e": {"H1": 0.59, "O4": -1.21}}, {"state": "HF", "formula": "HF", "bonded_neighbours_Å": {"H1": "F2 0.92"}, "bader_charges_e": {"H1": 0.72, "F2": -0.72}}, {"state": "the surface without its Al atom and 3 F", "formula": "Al₄₈F₁₄₄", "bonded_neighbours_Å": {"F180": "Al35 1.66", "F192": "Al45 1.66", "Al45": "F192 1.66, F173 1.84, F169 1.84, F182 1.85, F174 1.86, F168 1.90", "Al34": "F150 1.73, F173 1.76, F149 1.76, F148 1.76, F152 1.76", "Al47": "F146 1.73, F65 1.75, F169 1.76, F145 1.76, F175 1.76", "F182": "Al16 1.76, Al45 1.85", "Al16": "F101 1.73, F102 1.75, F100 1.76, F182 1.76, F103 1.76"}, "gap_eV": {"r²SCAN+rVV10": 6.76, "HSE06-D3(BJ)": 8.2}, "dipole_e_Å": 0.0, "positions_Å": "Al16 -2.95 3.88 14.53; Al34 3.98 3.88 14.53; Al45 0.55 3.86 14.92; Al47 0.38 0.41 14.53; F180 3.59 0.81 16.50; F182 -1.21 4.09 14.41; F192 0.24 4.27 16.49"}, {"state": "Al(HCOO)₃", "formula": "AlC₃H₃O₆", "bonded_neighbours_Å": {"Al1": "O4 1.92, O8 1.92, O2 1.92, O12 1.92, O10 1.92, O6 1.92, C3 2.24, C7 2.24, C11 2.24"}, "bader_charges_e": {"Al1": 2.58, "O2": -1.32, "O4": -1.32, "O6": -1.32, "O8": -1.32, "O10": -1.32, "O12": -1.32}, "homo_lumo_gap_eV": {"r²SCAN+rVV10": 6.52, "HSE06-D3(BJ)": 7.87}, "positions_Å": "Al1 7.97 8.92 8.78; O2 8.67 9.26 10.54; C3 9.78 9.48 9.98; O4 9.84 9.38 8.72; H5 10.66 9.76 10.57; O6 6.33 8.06 9.29; C7 6.94 6.96 9.16; O8 8.16 7.00 8.81; H9 6.44 6.01 9.34; O10 7.57 9.13 6.91; C11 7.20 10.31 7.20; O12 7.28 10.67 8.41; H13 6.82 10.99 6.43"}, {"state": "AlF₃", "formula": "AlF₃", "bonded_neighbours_Å": {"Al1": "F4 1.63, F3 1.63, F2 1.63"}, "bader_charges_e": {"Al1": 2.6, "F4": -0.87}}]}, "run_times": ["r²SCAN+rVV10 relaxation in our DFT code, with the learned potential PET-MAD choosing the steps, 11 runs (192 to 205 atoms): 95 to 759 s each on 16 vCPUs (AMD EPYC, AMD EPYC 9755, Intel Xeon).", "r²SCAN+rVV10 single point in our DFT code, with a search for lower electronic states, 11 runs (192 to 205 atoms): 101 to 412 s each on 16 vCPUs (AMD EPYC, AMD EPYC 9755, Intel Xeon).", "search for low forms with the learned potential PET-MAD and D3(BJ), 9 runs (192 to 205 atoms): 1,888 to 7,269 s each on 16 vCPUs (AMD EPYC, Intel Xeon).", "search for low forms with the learned potential PET-MAD and D3(BJ) (196 atoms): 4,768 s on 32 vCPUs (AMD EPYC).", "rev-vdW-DF2 single point in our DFT code, with a search for lower electronic states, 5 runs (192 to 205 atoms): 75 to 179 s each on 16 vCPUs (AMD EPYC, AMD EPYC 9755).", "RPBE single point in our DFT code, with a search for lower electronic states, 5 runs (192 to 205 atoms): 63 to 153 s each on 16 vCPUs (AMD EPYC, AMD EPYC 9755, Intel Xeon).", "HSE06-D3(BJ) single point in our DFT code, with a search for lower electronic states (196 atoms): 17 s on one H200.", "ωB97M-V single point in our DFT code, with a search for lower electronic states (196 atoms): 52 s on one H200.", "HSE06-D3(BJ) single point in our DFT code, with a search for lower electronic states, 3 runs (192 to 202 atoms): 418 to 860 s each on 16 vCPUs (AMD EPYC, Intel Xeon).", "a run of our DFT code that needed more memory (202 atoms): 1,231 s on 16 vCPUs (Intel Xeon).", "ωB97M-V single point in our DFT code, with a search for lower electronic states (202 atoms): 1,244 s on 32 vCPUs (Intel Xeon).", "HSE06-D3(BJ) single point in our DFT code, with a search for lower electronic states (205 atoms): 22 s on one H100.", "ωB97M-V single point in our DFT code, with a search for lower electronic states (205 atoms): 60 s on one H100.", "search for a molecule's low forms with the learned potential OrbMol-v2, 4 runs (2 to 13 atoms): 11 to 40 s each on 8 vCPUs (AMD EPYC).", "r²SCAN+rVV10 relaxation of a molecule in our DFT code, with the learned potential OrbMol-v2 choosing the steps, 4 runs (2 to 13 atoms): 12 to 40 s each on 16 vCPUs (AMD EPYC).", "r²SCAN+rVV10 single point of a molecule in our DFT code, with a search for lower electronic states, 4 runs (2 to 13 atoms): 29 to 101 s each on 8 vCPUs (AMD EPYC).", "rev-vdW-DF2 single point of a molecule in our DFT code, with a search for lower electronic states, 4 runs (2 to 13 atoms): 18 to 66 s each on 8 vCPUs (AMD EPYC).", "RPBE single point of a molecule in our DFT code, with a search for lower electronic states, 4 runs (2 to 13 atoms): 9 to 40 s each on 8 vCPUs (AMD EPYC).", "HSE06-D3(BJ) single point of a molecule in our DFT code, with a search for lower electronic states, 3 runs (2 to 5 atoms): 19 to 28 s each on 8 vCPUs (AMD EPYC).", "ωB97M-V single point of a molecule in our DFT code, with a search for lower electronic states, 3 runs (2 to 5 atoms): 63 to 72 s each on 8 vCPUs (AMD EPYC).", "ωB97M-V single point in our DFT code, with a search for lower electronic states, 2 runs (192 atoms): 1,727 to 2,219 s each on 16 vCPUs (AMD EPYC).", "HSE06-D3(BJ) single point of a molecule in our DFT code, with a search for lower electronic states (13 atoms): 14 s on one H200.", "ωB97M-V single point of a molecule in our DFT code, with a search for lower electronic states (13 atoms): 21 s on one H200.", "r²SCAN+rVV10 single point of the bulk crystal in our DFT code, with a search for lower electronic states (8 atoms): 4 s on 16 vCPUs (AMD EPYC).", "rev-vdW-DF2 single point of the bulk crystal in our DFT code, with a search for lower electronic states (8 atoms): 4 s on 16 vCPUs (AMD EPYC).", "RPBE single point of the bulk crystal in our DFT code, with a search for lower electronic states (8 atoms): 3 s on 16 vCPUs (AMD EPYC).", "HSE06-D3(BJ) single point of the bulk crystal in our DFT code, with a search for lower electronic states (8 atoms): 42 s on 16 vCPUs (AMD EPYC).", "ωB97M-V single point of the bulk crystal in our DFT code, with a search for lower electronic states (8 atoms): 23 s on one H200."]}